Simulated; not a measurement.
{"series": "A molecule breaks one of a surface atom's bonds (the etchant: H₂; the proton's relay: none; the surface: amorphous SiO₂ with 4.1 OH per nm²; the site: 1; the atom's end groups at first: F; the kind of bond: one to the solid; the earlier steps' gas: HF)", "what_changes": "the number of earlier steps on that atom", "about": "These values are gathered from the members' own records, and the series may have further members that aren't given here. A pair of members is compared in the methods that have both. The methods disagree on it if two put it in opposite orders, each by more than any stated margin, and it's otherwise too close to tell if one is within that margin. Signs are counted likewise. A percentage is null where the mean size is within the margin. Agreement between methods doesn't show that they're right.", "quantities": [{"quantity": "the barrier from the lowest earlier minimum on the surface to the saddle, in eV", "methods_and_checks": ["Plane-wave PAW DFT on slabs in VASP 6.6.1, with no zero-point terms. A learned potential proposed the structures, r²SCAN+rVV10 converged them, and any other method is a single point on those. Where 17 saddles from the same search were set against experiments, mostly for small molecules on silicon and metals, r²SCAN+rVV10's energy from the gas was off by 0.38 eV on average (70% of their mean size), and too low in 16. Against seven measured activation energies of eliminations from silanes, halodisilanes and germanes in the gas, r²SCAN+rVV10 with zero-point terms was off by 0.18 eV on average (8%), and missed our mark on the changes between like reactions (0.28 eV off, or about 100% of their mean size). On those molecules ωB97M-V (7%) and CCSD(T) (5%) met our marks. The highest step of one atom's removal didn't predict the measured activation energies of eight whole etches of Si and SiO₂, and missed our mark. Three of those, all by halogens or their atoms, had a stage for which no path to a stable product was found, and the other five were off by 0.8 eV on average (about 80%). These checks, and any counts of repeated searches, are from calculations in our DFT code, another code. The quickest 26 of 28 steps that were searched afresh in both codes had the same sort of outcome, though in one a search found only a part of the path. Their r²SCAN+rVV10 barriers and other energies differed by a mean 0.018 eV (under 2%), and by at most 0.05 eV but for two reaction energies (0.13 and 0.28 eV), whose searches probably found different products. The other 2 weren't compared. RPBE has no dispersion term, so can put a state that dispersion binds, as it does a large adsorbed molecule, far too high. The methods' agreement is therefore also counted without it. A value “on a cluster” is a hybrid's on the slab, corrected to the named method on a cluster that is cut from it, and so isn't independent of that hybrid's."], "members": [{"member": "0, (*O)₃SiF, bond to *O (a back bond)", "note": "Its own record lists a doubt. It counts from a form of the surface 0.25 eV below the prepared one.", "r²SCAN+rVV10": 2.38, "CCSD(T) on a cluster": 2.66, "HSE06-D3(BJ)": 2.39, "rev-vdW-DF2": 2.3, "RPBE": 2.43, "ωB97M-V on a cluster": 2.54}, {"member": "1, (*O)₂SiF₂, bond to *O (a back bond)", "note": "Its own record lists a doubt.", "r²SCAN+rVV10": 2.33, "CCSD(T) on a cluster": 2.63, "HSE06-D3(BJ)": 2.35, "rev-vdW-DF2": 2.27, "RPBE": 2.48, "ωB97M-V on a cluster": 2.49}, {"member": "2, (*O)SiF₃, bond to *O (a back bond)", "note": "Its own record lists a doubt.", "r²SCAN+rVV10": 2.39, "CCSD(T) on a cluster": 2.68, "HSE06-D3(BJ)": 2.39, "rev-vdW-DF2": 2.31, "RPBE": 2.42, "ωB97M-V on a cluster": 2.52}], "agreement": {"margin": 0.03, "all methods but CCSD(T) on a cluster and RPBE and ωB97M-V on a cluster": {"on_each_member's_sign": {"agree": 3, "disagree": 0}, "on_each_pair's_order": {"agree": 1, "disagree": 0, "too_close_to_tell": 2}}, "all methods": {"on_each_member's_sign": {"agree": 3, "disagree": 0}, "on_each_pair's_order": {"agree": 0, "disagree": 2, "too_close_to_tell": 1}}, "HSE06-D3(BJ) against r²SCAN+rVV10": {"on_each_member's_sign": {"agree": 3, "disagree": 0}, "on_each_pair's_order": {"agree": 2, "disagree": 0, "too_close_to_tell": 1}, "mean_difference": 0.01, "mean_absolute_difference_as_percent_of_the_mean_size": 0.4, "mean_absolute_difference_in_changes_between_members_as_percent_of_their_mean_size": 33.3}, "rev-vdW-DF2 against r²SCAN+rVV10": {"on_each_member's_sign": {"agree": 3, "disagree": 0}, "on_each_pair's_order": {"agree": 1, "disagree": 0, "too_close_to_tell": 2}, "mean_difference": -0.0733, "mean_absolute_difference_as_percent_of_the_mean_size": 3.1, "mean_absolute_difference_in_changes_between_members_as_percent_of_their_mean_size": 33.3}, "CCSD(T) on a cluster against r²SCAN+rVV10": {"on_each_member's_sign": {"agree": 3, "disagree": 0}, "on_each_pair's_order": {"agree": 1, "disagree": 0, "too_close_to_tell": 2}, "mean_difference": 0.29, "mean_absolute_difference_as_percent_of_the_mean_size": 12.3, "mean_absolute_difference_in_changes_between_members_as_percent_of_their_mean_size": 33.3}, "RPBE against r²SCAN+rVV10": {"on_each_member's_sign": {"agree": 3, "disagree": 0}, "on_each_pair's_order": {"agree": 0, "disagree": 2, "too_close_to_tell": 1}, "mean_difference": 0.0767, "mean_absolute_difference_as_percent_of_the_mean_size": 3.2, "mean_absolute_difference_in_changes_between_members_as_percent_of_their_mean_size": 200.0}, "ωB97M-V on a cluster against r²SCAN+rVV10": {"on_each_member's_sign": {"agree": 3, "disagree": 0}, "on_each_pair's_order": {"agree": 1, "disagree": 0, "too_close_to_tell": 2}, "mean_difference": 0.15, "mean_absolute_difference_as_percent_of_the_mean_size": 6.3, "mean_absolute_difference_in_changes_between_members_as_percent_of_their_mean_size": 50.0}}}, {"quantity": "the largest rise on the whole way from the reactants to the products, any desorption included, in eV", "methods_and_checks": ["Plane-wave PAW DFT on slabs in VASP 6.6.1, with no zero-point terms. A learned potential proposed the structures, r²SCAN+rVV10 converged them, and any other method is a single point on those. Where 17 saddles from the same search were set against experiments, mostly for small molecules on silicon and metals, r²SCAN+rVV10's energy from the gas was off by 0.38 eV on average (70% of their mean size), and too low in 16. Against seven measured activation energies of eliminations from silanes, halodisilanes and germanes in the gas, r²SCAN+rVV10 with zero-point terms was off by 0.18 eV on average (8%), and missed our mark on the changes between like reactions (0.28 eV off, or about 100% of their mean size). On those molecules ωB97M-V (7%) and CCSD(T) (5%) met our marks. The highest step of one atom's removal didn't predict the measured activation energies of eight whole etches of Si and SiO₂, and missed our mark. Three of those, all by halogens or their atoms, had a stage for which no path to a stable product was found, and the other five were off by 0.8 eV on average (about 80%). These checks, and any counts of repeated searches, are from calculations in our DFT code, another code. The quickest 26 of 28 steps that were searched afresh in both codes had the same sort of outcome, though in one a search found only a part of the path. Their r²SCAN+rVV10 barriers and other energies differed by a mean 0.018 eV (under 2%), and by at most 0.05 eV but for two reaction energies (0.13 and 0.28 eV), whose searches probably found different products. The other 2 weren't compared. RPBE has no dispersion term, so can put a state that dispersion binds, as it does a large adsorbed molecule, far too high. The methods' agreement is therefore also counted without it. A value “on a cluster” is a hybrid's on the slab, corrected to the named method on a cluster that is cut from it, and so isn't independent of that hybrid's."], "members": [{"member": "0, (*O)₃SiF, bond to *O (a back bond)", "note": "Its own record lists a doubt. It counts from a form of the surface 0.25 eV below the prepared one.", "r²SCAN+rVV10": 2.38, "CCSD(T) on a cluster": 2.66, "HSE06-D3(BJ)": 2.39, "rev-vdW-DF2": 2.3, "RPBE": 2.43, "ωB97M-V on a cluster": 2.54}, {"member": "1, (*O)₂SiF₂, bond to *O (a back bond)", "note": "Its own record lists a doubt.", "r²SCAN+rVV10": 2.33, "CCSD(T) on a cluster": 2.63, "HSE06-D3(BJ)": 2.35, "rev-vdW-DF2": 2.27, "RPBE": 2.48, "ωB97M-V on a cluster": 2.49}, {"member": "2, (*O)SiF₃, bond to *O (a back bond)", "note": "Its own record lists a doubt.", "r²SCAN+rVV10": 2.39, "CCSD(T) on a cluster": 2.68, "HSE06-D3(BJ)": 2.39, "rev-vdW-DF2": 2.31, "RPBE": 2.42, "ωB97M-V on a cluster": 2.52}], "agreement": {"margin": 0.03, "all methods but CCSD(T) on a cluster and RPBE and ωB97M-V on a cluster": {"on_each_member's_sign": {"agree": 3, "disagree": 0}, "on_each_pair's_order": {"agree": 1, "disagree": 0, "too_close_to_tell": 2}}, "all methods": {"on_each_member's_sign": {"agree": 3, "disagree": 0}, "on_each_pair's_order": {"agree": 0, "disagree": 2, "too_close_to_tell": 1}}, "HSE06-D3(BJ) against r²SCAN+rVV10": {"on_each_member's_sign": {"agree": 3, "disagree": 0}, "on_each_pair's_order": {"agree": 2, "disagree": 0, "too_close_to_tell": 1}, "mean_difference": 0.01, "mean_absolute_difference_as_percent_of_the_mean_size": 0.4, "mean_absolute_difference_in_changes_between_members_as_percent_of_their_mean_size": 33.3}, "rev-vdW-DF2 against r²SCAN+rVV10": {"on_each_member's_sign": {"agree": 3, "disagree": 0}, "on_each_pair's_order": {"agree": 1, "disagree": 0, "too_close_to_tell": 2}, "mean_difference": -0.0733, "mean_absolute_difference_as_percent_of_the_mean_size": 3.1, "mean_absolute_difference_in_changes_between_members_as_percent_of_their_mean_size": 33.3}, "CCSD(T) on a cluster against r²SCAN+rVV10": {"on_each_member's_sign": {"agree": 3, "disagree": 0}, "on_each_pair's_order": {"agree": 1, "disagree": 0, "too_close_to_tell": 2}, "mean_difference": 0.29, "mean_absolute_difference_as_percent_of_the_mean_size": 12.3, "mean_absolute_difference_in_changes_between_members_as_percent_of_their_mean_size": 33.3}, "RPBE against r²SCAN+rVV10": {"on_each_member's_sign": {"agree": 3, "disagree": 0}, "on_each_pair's_order": {"agree": 0, "disagree": 2, "too_close_to_tell": 1}, "mean_difference": 0.0767, "mean_absolute_difference_as_percent_of_the_mean_size": 3.2, "mean_absolute_difference_in_changes_between_members_as_percent_of_their_mean_size": 200.0}, "ωB97M-V on a cluster against r²SCAN+rVV10": {"on_each_member's_sign": {"agree": 3, "disagree": 0}, "on_each_pair's_order": {"agree": 1, "disagree": 0, "too_close_to_tell": 2}, "mean_difference": 0.15, "mean_absolute_difference_as_percent_of_the_mean_size": 6.3, "mean_absolute_difference_in_changes_between_members_as_percent_of_their_mean_size": 50.0}}}, {"quantity": "the saddle's energy from the gas, in eV", "methods_and_checks": ["Plane-wave PAW DFT on slabs in VASP 6.6.1, with no zero-point terms. A learned potential proposed the structures, r²SCAN+rVV10 converged them, and any other method is a single point on those. Where 17 saddles from the same search were set against experiments, mostly for small molecules on silicon and metals, r²SCAN+rVV10's energy from the gas was off by 0.38 eV on average (70% of their mean size), and too low in 16. Against seven measured activation energies of eliminations from silanes, halodisilanes and germanes in the gas, r²SCAN+rVV10 with zero-point terms was off by 0.18 eV on average (8%), and missed our mark on the changes between like reactions (0.28 eV off, or about 100% of their mean size). On those molecules ωB97M-V (7%) and CCSD(T) (5%) met our marks. The highest step of one atom's removal didn't predict the measured activation energies of eight whole etches of Si and SiO₂, and missed our mark. Three of those, all by halogens or their atoms, had a stage for which no path to a stable product was found, and the other five were off by 0.8 eV on average (about 80%). These checks, and any counts of repeated searches, are from calculations in our DFT code, another code. The quickest 26 of 28 steps that were searched afresh in both codes had the same sort of outcome, though in one a search found only a part of the path. Their r²SCAN+rVV10 barriers and other energies differed by a mean 0.018 eV (under 2%), and by at most 0.05 eV but for two reaction energies (0.13 and 0.28 eV), whose searches probably found different products. The other 2 weren't compared. RPBE has no dispersion term, so can put a state that dispersion binds, as it does a large adsorbed molecule, far too high. The methods' agreement is therefore also counted without it. A value “on a cluster” is a hybrid's on the slab, corrected to the named method on a cluster that is cut from it, and so isn't independent of that hybrid's."], "members": [{"member": "0, (*O)₃SiF, bond to *O (a back bond)", "note": "Its own record lists a doubt. It counts from a form of the surface 0.25 eV below the prepared one.", "r²SCAN+rVV10": 2.31, "CCSD(T) on a cluster": 2.58, "HSE06-D3(BJ)": 2.3, "rev-vdW-DF2": 2.23, "RPBE": 2.44, "ωB97M-V on a cluster": 2.47}, {"member": "1, (*O)₂SiF₂, bond to *O (a back bond)", "note": "Its own record lists a doubt.", "r²SCAN+rVV10": 2.3, "CCSD(T) on a cluster": 2.58, "HSE06-D3(BJ)": 2.29, "rev-vdW-DF2": 2.23, "RPBE": 2.49, "ωB97M-V on a cluster": 2.44}, {"member": "2, (*O)SiF₃, bond to *O (a back bond)", "note": "Its own record lists a doubt.", "r²SCAN+rVV10": 2.31, "CCSD(T) on a cluster": 2.59, "HSE06-D3(BJ)": 2.29, "rev-vdW-DF2": 2.22, "RPBE": 2.44, "ωB97M-V on a cluster": 2.43}], "agreement": {"margin": 0.03, "all methods but CCSD(T) on a cluster and RPBE and ωB97M-V on a cluster": {"on_each_member's_sign": {"agree": 3, "disagree": 0}, "on_each_pair's_order": {"agree": 0, "disagree": 0, "too_close_to_tell": 3}}, "all methods": {"on_each_member's_sign": {"agree": 3, "disagree": 0}, "on_each_pair's_order": {"agree": 0, "disagree": 0, "too_close_to_tell": 3}}, "HSE06-D3(BJ) against r²SCAN+rVV10": {"on_each_member's_sign": {"agree": 3, "disagree": 0}, "on_each_pair's_order": {"agree": 0, "disagree": 0, "too_close_to_tell": 3}, "mean_difference": -0.0133, "mean_absolute_difference_as_percent_of_the_mean_size": 0.6, "mean_absolute_difference_in_changes_between_members_as_percent_of_their_mean_size": null}, "rev-vdW-DF2 against r²SCAN+rVV10": {"on_each_member's_sign": {"agree": 3, "disagree": 0}, "on_each_pair's_order": {"agree": 0, "disagree": 0, "too_close_to_tell": 3}, "mean_difference": -0.08, "mean_absolute_difference_as_percent_of_the_mean_size": 3.5, "mean_absolute_difference_in_changes_between_members_as_percent_of_their_mean_size": null}, "CCSD(T) on a cluster against r²SCAN+rVV10": {"on_each_member's_sign": {"agree": 3, "disagree": 0}, "on_each_pair's_order": {"agree": 0, "disagree": 0, "too_close_to_tell": 3}, "mean_difference": 0.277, "mean_absolute_difference_as_percent_of_the_mean_size": 12.0, "mean_absolute_difference_in_changes_between_members_as_percent_of_their_mean_size": null}, "RPBE against r²SCAN+rVV10": {"on_each_member's_sign": {"agree": 3, "disagree": 0}, "on_each_pair's_order": {"agree": 0, "disagree": 0, "too_close_to_tell": 3}, "mean_difference": 0.15, "mean_absolute_difference_as_percent_of_the_mean_size": 6.5, "mean_absolute_difference_in_changes_between_members_as_percent_of_their_mean_size": null}, "ωB97M-V on a cluster against r²SCAN+rVV10": {"on_each_member's_sign": {"agree": 3, "disagree": 0}, "on_each_pair's_order": {"agree": 0, "disagree": 0, "too_close_to_tell": 3}, "mean_difference": 0.14, "mean_absolute_difference_as_percent_of_the_mean_size": 6.1, "mean_absolute_difference_in_changes_between_members_as_percent_of_their_mean_size": null}}}, {"quantity": "the adsorption energy, in eV", "methods_and_checks": ["Plane-wave PAW DFT on slabs in VASP 6.6.1, with no zero-point terms. A learned potential proposed the structures, r²SCAN+rVV10 converged them, and any other method is a single point on those. Where 17 saddles from the same search were set against experiments, mostly for small molecules on silicon and metals, r²SCAN+rVV10's energy from the gas was off by 0.38 eV on average (70% of their mean size), and too low in 16. Against seven measured activation energies of eliminations from silanes, halodisilanes and germanes in the gas, r²SCAN+rVV10 with zero-point terms was off by 0.18 eV on average (8%), and missed our mark on the changes between like reactions (0.28 eV off, or about 100% of their mean size). On those molecules ωB97M-V (7%) and CCSD(T) (5%) met our marks. The highest step of one atom's removal didn't predict the measured activation energies of eight whole etches of Si and SiO₂, and missed our mark. Three of those, all by halogens or their atoms, had a stage for which no path to a stable product was found, and the other five were off by 0.8 eV on average (about 80%). These checks, and any counts of repeated searches, are from calculations in our DFT code, another code. The quickest 26 of 28 steps that were searched afresh in both codes had the same sort of outcome, though in one a search found only a part of the path. Their r²SCAN+rVV10 barriers and other energies differed by a mean 0.018 eV (under 2%), and by at most 0.05 eV but for two reaction energies (0.13 and 0.28 eV), whose searches probably found different products. The other 2 weren't compared. RPBE has no dispersion term, so can put a state that dispersion binds, as it does a large adsorbed molecule, far too high. The methods' agreement is therefore also counted without it. A value “on a cluster” is a hybrid's on the slab, corrected to the named method on a cluster that is cut from it, and so isn't independent of that hybrid's."], "members": [{"member": "0, (*O)₃SiF, bond to *O (a back bond)", "note": "Its own record lists a doubt. It counts from a form of the surface 0.25 eV below the prepared one.", "r²SCAN+rVV10": -0.07, "CCSD(T) on a cluster": -0.07, "HSE06-D3(BJ)": -0.08, "rev-vdW-DF2": -0.07, "RPBE": 0.01, "ωB97M-V on a cluster": -0.07}, {"member": "1, (*O)₂SiF₂, bond to *O (a back bond)", "note": "Its own record lists a doubt.", "r²SCAN+rVV10": -0.04, "CCSD(T) on a cluster": -0.05, "HSE06-D3(BJ)": -0.05, "rev-vdW-DF2": -0.04, "RPBE": 0.01, "ωB97M-V on a cluster": -0.05}, {"member": "2, (*O)SiF₃, bond to *O (a back bond)", "note": "Its own record lists a doubt.", "r²SCAN+rVV10": -0.08, "CCSD(T) on a cluster": -0.09, "HSE06-D3(BJ)": -0.1, "rev-vdW-DF2": -0.08, "RPBE": 0.02, "ωB97M-V on a cluster": -0.09}], "agreement": {"margin": 0.03, "all methods but CCSD(T) on a cluster and RPBE and ωB97M-V on a cluster": {"on_each_member's_sign": {"agree": 3, "disagree": 0}, "on_each_pair's_order": {"agree": 1, "disagree": 0, "too_close_to_tell": 2}}, "all methods": {"on_each_member's_sign": {"agree": 0, "disagree": 0, "too_close_to_tell": 3}, "on_each_pair's_order": {"agree": 0, "disagree": 0, "too_close_to_tell": 3}}, "HSE06-D3(BJ) against r²SCAN+rVV10": {"on_each_member's_sign": {"agree": 3, "disagree": 0}, "on_each_pair's_order": {"agree": 1, "disagree": 0, "too_close_to_tell": 2}, "mean_difference": -0.0133, "mean_absolute_difference_as_percent_of_the_mean_size": 21.1, "mean_absolute_difference_in_changes_between_members_as_percent_of_their_mean_size": null}, "rev-vdW-DF2 against r²SCAN+rVV10": {"on_each_member's_sign": {"agree": 3, "disagree": 0}, "on_each_pair's_order": {"agree": 1, "disagree": 0, "too_close_to_tell": 2}, "mean_difference": 0.0, "mean_absolute_difference_as_percent_of_the_mean_size": 0.0, "mean_absolute_difference_in_changes_between_members_as_percent_of_their_mean_size": null}, "CCSD(T) on a cluster against r²SCAN+rVV10": {"on_each_member's_sign": {"agree": 3, "disagree": 0}, "on_each_pair's_order": {"agree": 1, "disagree": 0, "too_close_to_tell": 2}, "mean_difference": -0.00667, "mean_absolute_difference_as_percent_of_the_mean_size": 10.5, "mean_absolute_difference_in_changes_between_members_as_percent_of_their_mean_size": null}, "RPBE against r²SCAN+rVV10": {"on_each_member's_sign": {"agree": 0, "disagree": 0, "too_close_to_tell": 3}, "on_each_pair's_order": {"agree": 0, "disagree": 0, "too_close_to_tell": 3}, "mean_difference": 0.0767, "mean_absolute_difference_as_percent_of_the_mean_size": 121.1, "mean_absolute_difference_in_changes_between_members_as_percent_of_their_mean_size": null}, "ωB97M-V on a cluster against r²SCAN+rVV10": {"on_each_member's_sign": {"agree": 3, "disagree": 0}, "on_each_pair's_order": {"agree": 1, "disagree": 0, "too_close_to_tell": 2}, "mean_difference": -0.00667, "mean_absolute_difference_as_percent_of_the_mean_size": 10.5, "mean_absolute_difference_in_changes_between_members_as_percent_of_their_mean_size": null}}}, {"quantity": "the reaction energy, in eV", "methods_and_checks": ["Plane-wave PAW DFT on slabs in VASP 6.6.1, with no zero-point terms. A learned potential proposed the structures, r²SCAN+rVV10 converged them, and any other method is a single point on those. Where 17 saddles from the same search were set against experiments, mostly for small molecules on silicon and metals, r²SCAN+rVV10's energy from the gas was off by 0.38 eV on average (70% of their mean size), and too low in 16. Against seven measured activation energies of eliminations from silanes, halodisilanes and germanes in the gas, r²SCAN+rVV10 with zero-point terms was off by 0.18 eV on average (8%), and missed our mark on the changes between like reactions (0.28 eV off, or about 100% of their mean size). On those molecules ωB97M-V (7%) and CCSD(T) (5%) met our marks. The highest step of one atom's removal didn't predict the measured activation energies of eight whole etches of Si and SiO₂, and missed our mark. Three of those, all by halogens or their atoms, had a stage for which no path to a stable product was found, and the other five were off by 0.8 eV on average (about 80%). These checks, and any counts of repeated searches, are from calculations in our DFT code, another code. The quickest 26 of 28 steps that were searched afresh in both codes had the same sort of outcome, though in one a search found only a part of the path. Their r²SCAN+rVV10 barriers and other energies differed by a mean 0.018 eV (under 2%), and by at most 0.05 eV but for two reaction energies (0.13 and 0.28 eV), whose searches probably found different products. The other 2 weren't compared. RPBE has no dispersion term, so can put a state that dispersion binds, as it does a large adsorbed molecule, far too high. The methods' agreement is therefore also counted without it. A value “on a cluster” is a hybrid's on the slab, corrected to the named method on a cluster that is cut from it, and so isn't independent of that hybrid's."], "members": [{"member": "0, (*O)₃SiF, bond to *O (a back bond)", "note": "Its own record lists a doubt. It counts from a form of the surface 0.25 eV below the prepared one. It's to the lowest product found. The path's own is +0.16 eV in r²SCAN+rVV10. ", "r²SCAN+rVV10": 0.07, "HSE06-D3(BJ)": -0.04, "rev-vdW-DF2": 0.02, "RPBE": -0.14}, {"member": "1, (*O)₂SiF₂, bond to *O (a back bond)", "note": "Its own record lists a doubt. It's to the lowest product found. The path's own is +0.79 eV in r²SCAN+rVV10.", "r²SCAN+rVV10": 0.69, "HSE06-D3(BJ)": 0.59, "rev-vdW-DF2": 0.6, "RPBE": 0.61}, {"member": "2, (*O)SiF₃, bond to *O (a back bond)", "note": "Its own record lists a doubt. It's to the lowest product found. The path's own is +1.35 eV in r²SCAN+rVV10.", "r²SCAN+rVV10": 1.16, "HSE06-D3(BJ)": 1.02, "rev-vdW-DF2": 0.98, "RPBE": 0.62}], "agreement": {"margin": 0.03, "all methods but RPBE": {"on_each_member's_sign": {"agree": 2, "disagree": 1}, "on_each_pair's_order": {"agree": 3, "disagree": 0}}, "all methods": {"on_each_member's_sign": {"agree": 2, "disagree": 1}, "on_each_pair's_order": {"agree": 2, "disagree": 0, "too_close_to_tell": 1}}, "HSE06-D3(BJ) against r²SCAN+rVV10": {"on_each_member's_sign": {"agree": 2, "disagree": 1}, "on_each_pair's_order": {"agree": 3, "disagree": 0}, "mean_difference": -0.117, "mean_absolute_difference_as_percent_of_the_mean_size": 18.2, "mean_absolute_difference_in_changes_between_members_as_percent_of_their_mean_size": 3.7}, "rev-vdW-DF2 against r²SCAN+rVV10": {"on_each_member's_sign": {"agree": 2, "disagree": 0, "too_close_to_tell": 1}, "on_each_pair's_order": {"agree": 3, "disagree": 0}, "mean_difference": -0.107, "mean_absolute_difference_as_percent_of_the_mean_size": 16.7, "mean_absolute_difference_in_changes_between_members_as_percent_of_their_mean_size": 11.9}, "RPBE against r²SCAN+rVV10": {"on_each_member's_sign": {"agree": 2, "disagree": 1}, "on_each_pair's_order": {"agree": 2, "disagree": 0, "too_close_to_tell": 1}, "mean_difference": -0.277, "mean_absolute_difference_as_percent_of_the_mean_size": 43.2, "mean_absolute_difference_in_changes_between_members_as_percent_of_their_mean_size": 42.2}}}]}